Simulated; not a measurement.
{"property": "hyperfine couplings of a paramagnetic defect, as ESR and ENDOR would see them", "host": "hexagonal La₂O₃", "formula": "La2O3", "defect": "F on a site of O next to Zr on a site of La", "symbol": "F_O–Zr_La", "charge": -1, "spin_S": "1/2", "lies_on": "site 1 of O's 2 kinds (6 La at a mean 2.73 Å in the crystal)", "method": "Every coupling is calculated by DFT, and not measured, in the plane-wave PAW program VASP 6.6.1 (a patched build), with the tensors as in Szász, Hornos, Marsman and Gali (Phys. Rev. B 88, 075202). Each is under its method's name: the screened hybrid HSE06; DD-PBE0, an unscreened hybrid with a share of 1/ε∞ = 0.225 of exact exchange (with ε∞ from r²SCAN in our DFT code); the meta-GGA r²SCAN; or the GGA PBEsol. With less exact exchange a trapped carrier tends to spread further. The cell has 120 sites, on r²SCAN's lattice from our DFT code, with the Γ point alone, a cutoff of 400 eV and the PAW files F, La_GW, O and Zr_sv_GW. The starting structure and the spin came from an earlier search over sites, shapes and spins, in r²SCAN and HSE06 in our DFT code. HSE06 relaxed it at that spin, aiming at forces under 0.05 eV/Å. Each method was then made self-consistent at that one structure and spin, from HSE06's orbitals. The contact term includes VASP's perturbative term for the core's polarisation at F and O, which VASP finds with a GGA's potential in every method. It leaves out the frozen core's polarisation at La and Zr. No quadrupole coupling is given for La, as the field gradient there depends too much on the PAW file or on spin–orbit coupling. The calculation is scalar-relativistic, with no spin–orbit coupling, and so has no g shift and no orbital term. It has no vibrations either. Nuclear spins, moments and abundances are from EasySpin's table, after Stone (IAEA INDC(NDS)-0658 and 0650).", "lab_check": "For nuclei other than transition-metal guests' own, the method passed its check against 73 measured couplings of 45 centres: HSE06's median error in a coupling's size was 7%, with 65 within 30%. DD-PBE0's was 7%, r²SCAN's 10% and PBEsol's 19%. HSE06's median error in 16 measured quadrupole couplings' sizes was 8%, and 58 of 71 centres had the point group of their source's model. Signs weren't checked, and many of the measured values were read from abstracts or from others' tables. Another 8 measured centres have no finished calculation.", "known_error": "In tests in HSE06 on a few centres, the largest coupling of the atom with the most spin changed by up to 7% in a cell twice as large (5 centres, in SiC, AlN, Si₃N₄ and HfO₂), by up to 3% with a higher cutoff and finer grids (9 centres), and by under 1% when relaxed further (10). In the first two of those tests, weaker couplings changed by up to 11% and 6%. All of those were at the Γ point. For five more centres in smaller cells of InGaZnO₄, In₂O₃ and ZnO, three of them at a mean-value point, the higher cutoff and finer grids changed none by over 4%. In narrower gaps the spin reaches further, and the errors are larger: for Se⁺ in Si, in PBEsol, 512 sites on a mesh changed the nearest Si's coupling by about 20%, and a weaker one by over a factor of two. Each PAW file was tested on a few small radicals or free ions, against all-electron X2C in PySCF in the same functional, with the coupling's operator by our own code. Each isotope below has VASP's error in a for the worst test with s-like spin, and for the worst with pure p or d spin, whose a comes from polarisation alone, where there was such a test. Those errors are percentages of the all-electron HSE06 value, and a positive one lies on the side away from zero. With p or d spin, much of r²SCAN's and PBEsol's difference from HSE06 in a is this error in the core's treatment, so b and the atoms' spins compare the functionals more fairly. The field gradients weren't tested in that way. Quadrupole couplings of B, Zn, Ga, Ge and In may be somewhat off. Searching 61 defects again, with three times the random moves, found a lower state at 7 of their 183 stable charges (4%).", "definitions": "Couplings are for H = S·A·I, with the state's whole spin S, and include the sign of the isotope's magnetic moment. The isotropic part a is the contact term. The axial part b is half of the dipolar principal value of largest size, so an axial tensor has a + 2b along its axis and a − b across it. At g = 2, 28.0 MHz splits a line by 1 mT. Vzz is the electric field gradient's principal value of largest size, and η is |Vxx − Vyy|/|Vzz|. In the methods other than HSE06, b and Vzz are from the principal values whose axes lie nearest to HSE06's. An atom's spin is the net spin, in electrons, of all the space that is nearer to it than to any other atom, so a vacancy's is shared among its neighbours. The parts by angular momentum are those within its PAW sphere, which misses much of a diffuse orbital and can take in some of a neighbour's. Places are in Å from the defect's middle. They and the axes are in the Cartesian frame of the primitive cell below. A small v is a vacancy.", "notes": ["In HSE06 33% of the net spin lies on the half of the cell's atoms that are furthest from the defect and from its main spins, so the cell is too small for this state, and its couplings would be quite different in a real crystal.", "A small a of Zr is rough, and wasn't used in finding the point group. The couplings were calculated with VASP's fine grid doubled. "], "structure_in_HSE06": {"in_words": "One F lies on a 6-fold site of O, with 5 La at 2.61 to 2.93 Å and 6 O at 2.94 to 3.20 Å. One Zr lies 0.55 Å from a 7-fold site of La, with 5 O at 2.05 to 2.20 Å. Those two atoms are 3.38 Å apart.", "atoms_as_element_x_y_z_spin": ["F 1.24 -0.57 1.00 0.00", "Zr -1.24 0.57 -1.00 0.00", "O -2.70 1.99 -1.25 0.00", "O -0.69 -1.40 -1.27 0.00", "O -2.42 -0.16 0.59 0.00", "O -0.84 0.83 -3.13 0.01", "O 0.70 1.60 -1.08 0.05", "La 3.13 -1.59 2.48 0.00", "La -0.90 -1.53 2.41 0.00", "La 1.11 -2.76 -0.66 0.00", "La 2.96 0.80 -0.67 0.12", "La 1.06 1.98 2.44 0.00", "O 1.06 -2.63 3.09 0.00", "O 2.97 0.69 3.07 0.00", "O 3.02 -1.54 -1.24 0.00", "O -0.84 0.74 3.05 0.00", "La -0.95 -1.46 -3.72 0.00", "La -2.88 1.85 -3.71 0.00", "O -0.88 3.27 1.09 0.00", "La -2.78 -2.54 -0.70 0.00", "La -4.71 0.76 -0.67 0.00", "O 3.02 -3.80 0.92 0.00", "O -0.82 -3.69 0.84 0.00", "O 5.00 -0.46 1.01 0.00", "La 1.14 1.87 -3.68 0.09"]}, "spin_on_all_atoms_by_element": {"HSE06": {"F": 0.0, "La": 0.54, "O": 0.46, "Zr": 0.0}, "DD-PBE0": {"F": 0.0, "La": 0.54, "O": 0.46, "Zr": 0.0}, "r²SCAN": {"F": 0.0, "La": 0.56, "O": 0.43, "Zr": 0.01}, "PBEsol": {"F": 0.0, "La": 0.58, "O": 0.41, "Zr": 0.01}}, "isotopes": {"¹⁹F": {"I": "1/2", "γ/2π_MHz/T": 40.078, "natural_abundance_percent": 100.0, "tests_on_radicals": {"with s-like spin": {"all_electron_a_in_HSE06_MHz": 999, "VASP's_error_percent": {"HSE06": -1, "r²SCAN": 7, "PBEsol": 0}}, "with pure p spin": {"all_electron_a_in_HSE06_MHz": 153, "VASP's_error_percent": {"HSE06": 32, "r²SCAN": 205, "PBEsol": 59}}, "VASP's_error_in_b_in_HSE06_percent": 1}}, "⁹¹Zr": {"I": "5/2", "γ/2π_MHz/T": -3.975, "Q_barn": -0.176, "natural_abundance_percent": 11.22, "tests_on_radicals": {"with pure d spin": {"all_electron_a_in_HSE06_MHz": 241, "VASP's_error_percent": {"HSE06": 16, "r²SCAN": 58}}, "with s-like spin": {"all_electron_a_in_HSE06_MHz": -255, "VASP's_error_percent": {"HSE06": -12, "r²SCAN": -9, "PBEsol": -10}}, "VASP's_error_in_b_in_HSE06_percent": 0}}, "¹³⁹La": {"I": "7/2", "γ/2π_MHz/T": 6.061, "Q_barn": 0.2, "natural_abundance_percent": 99.91, "tests_on_radicals": {"with pure d spin": "none", "with s-like spin": {"all_electron_a_in_HSE06_MHz": 2920, "VASP's_error_percent": {"HSE06": -8, "r²SCAN": -11, "PBEsol": -17}}, "VASP's_error_in_b_in_HSE06_percent": -2}}, "¹⁷O": {"I": "5/2", "γ/2π_MHz/T": -5.774, "Q_barn": -0.0256, "natural_abundance_percent": 0.038, "tests_on_radicals": {"with s-like spin": {"all_electron_a_in_HSE06_MHz": -275, "VASP's_error_percent": {"HSE06": 3, "r²SCAN": 15, "PBEsol": 6}}, "with pure p spin": {"all_electron_a_in_HSE06_MHz": -58.8, "VASP's_error_percent": {"HSE06": 5, "r²SCAN": 69, "PBEsol": 19}}, "VASP's_error_in_b_in_HSE06_percent": 2}}}, "about_the_shells": "No symmetry was imposed on the runs. The approximate point group has those of the crystal's operations that keep the nearby atoms within 0.07 Å (0.2 Å in a flexible network, if its bonds match), and the main spins and their couplings within 15%, in HSE06 or on a mesh if one was run. Spins and tensors are averaged over it, since the supercell and its k-point often have less symmetry than the defect. Where they split like nuclei by more than that, the group found is too low. A shell is the nuclei of one element that lie about as far from the defect's middle and whose principal values match within about 5% of the largest, by symmetry or by chance. Its values are their mean, and its place, neighbours and axis are those of one of them. Only the defect's own atoms, those with the most spin and the most strongly coupled are given, and none that lies nearly as close to the defect's image in the next cell. The values are for one frozen structure, whose spin can be gathered on fewer atoms than ESR finds. A real centre that hops or tunnels between like distortions shows their average, and one on another of the host's sites may differ.", "approximate_point_group": "C1", "shells": [{"nucleus": "¹⁹F", "count": 1, "role": "the defect's own", "place_Å": "1.24 -0.57 1.00", "from_the_nearest_atom_with_the_most_spin_Å": 2.77, "neighbours": "5 La at 2.61 to 2.93 Å and 2 O at 2.94 to 2.98 Å", "spin_on_each_atom": {"HSE06": 0.001, "DD-PBE0": 0.001, "r²SCAN": 0.001, "PBEsol": 0.002}, "isotropic_a_MHz": {"HSE06": 3.54, "DD-PBE0": 3.56, "r²SCAN": 4.69, "PBEsol": 5.43}, "core's_part_of_a_in_HSE06_MHz": -0.07, "axial_b_MHz": {"HSE06": 0.66, "DD-PBE0": 0.67, "r²SCAN": 0.84, "PBEsol": 0.66}, "principal_values_in_HSE06_MHz": [4.86, 3.22, 2.54], "axis_of_b_in_HSE06": "0.72 0.25 -0.65"}, {"nucleus": "⁹¹Zr", "count": 1, "role": "the defect's own", "place_Å": "-1.24 0.57 -1.00", "from_the_nearest_atom_with_the_most_spin_Å": 4.22, "neighbours": "5 O at 2.05 to 2.20 Å", "spin_on_each_atom": {"HSE06": 0.001, "DD-PBE0": 0.001, "r²SCAN": 0.005, "PBEsol": 0.008}, "spin_in_its_sphere_in_HSE06": {"p": 0.001, "d": -0.002}, "isotropic_a_MHz": {"HSE06": 1.55, "DD-PBE0": 1.51, "r²SCAN": 1.12, "PBEsol": 1.64}, "axial_b_MHz": {"HSE06": -1.05, "DD-PBE0": -1.05, "r²SCAN": -1.26, "PBEsol": -1.27}, "principal_values_in_HSE06_MHz": [2.78, 2.41, -0.55], "axis_of_b_in_HSE06": "0.91 0.40 0.09", "quadrupole_coupling_eQVzz/h_MHz": {"HSE06": -71.1, "DD-PBE0": -70.8, "r²SCAN": -71.8, "PBEsol": -67.8}, "η_in_HSE06": 0.28}, {"nucleus": "¹³⁹La", "count": 1, "role": "the one with the most spin in HSE06", "place_Å": "2.96 0.80 -0.67", "neighbours": "6 O at 2.35 to 2.93 Å and 1 F at 2.77 Å", "spin_on_each_atom": {"HSE06": 0.118, "DD-PBE0": 0.118, "r²SCAN": 0.117, "PBEsol": 0.108}, "spin_in_its_sphere_in_HSE06": {"s": 0.001, "p": 0.005, "d": 0.044, "f": 0.011}, "isotropic_a_MHz": {"HSE06": 31.5, "DD-PBE0": 30.8, "r²SCAN": 40.4, "PBEsol": 33.7}, "axial_b_MHz": {"HSE06": 8.2, "DD-PBE0": 8.48, "r²SCAN": 7.72, "PBEsol": 7.99}, "principal_values_in_HSE06_MHz": [47.9, 23.5, 23.0], "axis_of_b_in_HSE06": "-0.09 0.91 -0.40"}, {"nucleus": "¹³⁹La", "count": 1, "place_Å": "1.02 3.99 -0.66", "from_the_nearest_atom_with_the_most_spin_Å": 3.74, "neighbours": "7 O at 2.40 to 3.01 Å", "spin_on_each_atom": {"HSE06": 0.109, "DD-PBE0": 0.108, "r²SCAN": 0.107, "PBEsol": 0.1}, "spin_in_its_sphere_in_HSE06": {"s": 0.001, "p": 0.005, "d": 0.041, "f": 0.01}, "isotropic_a_MHz": {"HSE06": 16.6, "DD-PBE0": 16.0, "r²SCAN": 23.1, "PBEsol": 18.2}, "axial_b_MHz": {"HSE06": 8.58, "DD-PBE0": 8.84, "r²SCAN": 8.24, "PBEsol": 8.31}, "principal_values_in_HSE06_MHz": [33.7, 8.25, 7.74], "axis_of_b_in_HSE06": "0.77 -0.47 -0.42"}, {"nucleus": "¹³⁹La", "count": 1, "place_Å": "3.01 -1.57 -3.70", "from_the_nearest_atom_with_the_most_spin_Å": 3.85, "neighbours": "7 O at 2.31 to 2.74 Å", "spin_on_each_atom": {"HSE06": 0.004, "DD-PBE0": 0.004, "r²SCAN": 0.005, "PBEsol": 0.006}, "spin_in_its_sphere_in_HSE06": {"d": 0.002, "f": 0.002}, "isotropic_a_MHz": {"HSE06": 22.8, "DD-PBE0": 22.9, "r²SCAN": 22.0, "PBEsol": 24.1}, "axial_b_MHz": {"HSE06": -0.38, "DD-PBE0": -0.38, "r²SCAN": -0.4, "PBEsol": -0.39}, "principal_values_in_HSE06_MHz": [23.3, 23.0, 22.0], "axis_of_b_in_HSE06": "0.10 -0.41 0.91"}, {"nucleus": "¹³⁹La", "count": 1, "place_Å": "-0.95 5.27 -3.72", "from_the_nearest_atom_with_the_most_spin_Å": 6.68, "neighbours": "7 O at 2.31 to 2.78 Å", "spin_on_each_atom": {"HSE06": 0.004, "DD-PBE0": 0.004, "r²SCAN": 0.005, "PBEsol": 0.006}, "spin_in_its_sphere_in_HSE06": {"d": 0.002, "f": 0.002}, "isotropic_a_MHz": {"HSE06": 19.4, "DD-PBE0": 19.5, "r²SCAN": 18.8, "PBEsol": 21.2}, "axial_b_MHz": {"HSE06": -0.3, "DD-PBE0": -0.3, "r²SCAN": -0.34, "PBEsol": -0.35}, "principal_values_in_HSE06_MHz": [19.7, 19.6, 18.8], "axis_of_b_in_HSE06": "-0.21 0.23 0.95"}, {"nucleus": "¹³⁹La", "count": 1, "place_Å": "1.14 1.87 -3.68", "from_the_nearest_atom_with_the_most_spin_Å": 3.68, "neighbours": "7 O at 2.30 to 2.92 Å", "spin_on_each_atom": {"HSE06": 0.089, "DD-PBE0": 0.089, "r²SCAN": 0.087, "PBEsol": 0.084}, "spin_in_its_sphere_in_HSE06": {"s": 0.001, "p": 0.004, "d": 0.035, "f": 0.008}, "isotropic_a_MHz": {"HSE06": 4.69, "DD-PBE0": 4.12, "r²SCAN": 8.92, "PBEsol": 7.19}, "axial_b_MHz": {"HSE06": 6.91, "DD-PBE0": 7.16, "r²SCAN": 6.86, "PBEsol": 7.15}, "principal_values_in_HSE06_MHz": [18.5, -3.13, -1.31], "axis_of_b_in_HSE06": "0.73 0.47 0.49"}, {"nucleus": "¹⁷O", "count": 1, "place_Å": "3.03 0.64 -3.04", "from_the_nearest_atom_with_the_most_spin_Å": 2.38, "neighbours": "4 La at 2.31 to 2.38 Å", "spin_on_each_atom": {"HSE06": 0.073, "DD-PBE0": 0.073, "r²SCAN": 0.067, "PBEsol": 0.059}, "spin_in_its_sphere_in_HSE06": {"p": 0.014}, "isotropic_a_MHz": {"HSE06": -2.21, "DD-PBE0": -2.09, "r²SCAN": -3.94, "PBEsol": -0.18}, "core's_part_of_a_in_HSE06_MHz": 2.65, "axial_b_MHz": {"HSE06": -3.75, "DD-PBE0": -3.76, "r²SCAN": -3.68, "PBEsol": -2.75}, "principal_values_in_HSE06_MHz": [-9.72, 1.61, 1.48], "axis_of_b_in_HSE06": "0.02 0.96 0.29", "quadrupole_coupling_eQVzz/h_MHz": {"HSE06": 0.91, "DD-PBE0": 0.91, "r²SCAN": 0.86, "PBEsol": 0.8}, "η_in_HSE06": 0.64}], "agreement_between_methods": {"about": "Each is against HSE06. The overlap is 1 − Σ|s − s′|/Σ(|s| + |s′|) over all atoms, and is 1 where their spins are the same. The counts and the mean are over the shells above that have a principal value of 5 MHz or more in HSE06, and the mean is of the changes' sizes, in the principal value whose axis lies nearest to that of HSE06's largest. DD-PBE0 has nearly HSE06's share of exact exchange in this host, so their agreement is little test.", "DD-PBE0": {"overlap_of_the_atoms'_spins": 1.0, "shells_with_the_same_sign_of_a": "6 of 6", "same_strongest_shell": true, "mean_change_in_the_largest_principal_value_percent": 1}, "r²SCAN": {"overlap_of_the_atoms'_spins": 0.96, "shells_with_the_same_sign_of_a": "6 of 6", "same_strongest_shell": true, "mean_change_in_the_largest_principal_value_percent": 13}, "PBEsol": {"overlap_of_the_atoms'_spins": 0.91, "shells_with_the_same_sign_of_a": "6 of 6", "same_strongest_shell": true, "mean_change_in_the_largest_principal_value_percent": 13}}, "host_crystal": {"space_group": "P-3m1", "primitive_cell_Å": ["3.9352 0.0000 0.0000", "-1.9676 3.4080 0.0000", "0.0000 0.0000 6.1270"], "supercell_matrix": [[2, 4, 0], [2, -2, 0], [-1, -2, -2]], "nearest_image_Å": 13.6}, "run_times": ["a rough start in PBEsol or PBEsol+U, an HSE06 relaxation, and the couplings in HSE06 and then in the three other methods, in VASP (120 atoms): 17,072 s on 16 vCPUs (AMD EPYC)."]}